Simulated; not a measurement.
{"material": "amorphous Si₅₅H₃₁N₈O₆ at 1.809 g/cm³", "family": "covalent amorphous films", "design": {"base": "Si", "second": "O", "second_percent": 6, "third": "H", "third_percent": 31, "fourth": "N", "fourth_percent": 8, "packing": 80}, "nominal_atomic_percent": {"H": 31.0, "N": 8.0, "O": 6.0, "Si": 55.0}, "method": "One cell of this glass, which learned potentials quenched from the melt and DFT then relaxed. One cell's values scatter about the glass's. Springs hindered gas molecules from forming while it was hot, and O from bonding to C or H. The density is an input. So fast a quench leaves far more dangling bonds than a real film has, and the composition may really crystallise or unmix. VASP then calculated the cells in r²SCAN+rVV10 at one k-point, without spin. A cell counts as relaxed if no force is over 0.15 eV/Å. A learned potential proposes how the ions follow a strain or a field, and directions in which it slides are pinned. That can leave one cell's modulus a fifth too high. The moduli are Voigt's averages, an upper bound. Neighbours are counted within 0.4 Å of the sum of their covalent radii but not across four-membered rings, and their means are over the atoms other than hydrogen. The mean bond length averages each kind of bond's median, and leaves out bonds to hydrogen. The formation energy is from the elements' crystals and molecules, whose runs had their own cutoff and k-meshes, with no correction. The electrons' responses are plain r²SCAN's. The spectrum is of independent electrons on a finer mesh, with the empty bands raised by HSE06's shift. The index is at 633 nm, from ε∞ in a finite field, with that spectrum's dispersion. A defect's absorption can pull a cell's index below √ε∞.", "check_against_measurements": {"summary": "Against measurements on deposited films, at their measured densities, this method's mean error, and its root-mean-square error in a change, were: Young's modulus 15% high and 31% (9 cases, and 4 with no value); index 31% high and 76% (10 cases, and 7 with no value); dielectric constant κ 4% low and 23% (13 cases, and 1 with no value). Over amorphous materials of all sorts, they were 1% high and 2% for 50 bond lengths, and 1% high and 13% for 53 coordination numbers. The index did no better than predicting no change. No formation energy or thermal conductivity was compared.", "properties": {"Young's modulus": {"bar": "missed, with an error in a change of 31%, against a bar of 22% and 143% for predicting no change", "least_change_taken_as_resolved": "37%"}, "dielectric constant κ": {"bar": "missed, with an error in a change of 23%, against a bar of 15% and 40% for predicting no change", "least_change_taken_as_resolved": "27%"}, "mean bond length": {"bar": "missed, with an error in a change of 2.7% among films, against a bar of 2% and 22% for predicting no change", "least_change_taken_as_resolved": "4%"}, "mean coordination number": {"bar": "missed, with an error in a change of 13% (15% among films), against a bar of 10% and 69% for predicting no change", "least_change_taken_as_resolved": "17%"}}, "failed": {"refractive index": "an error in a change of 76%, against a bar of 3.5% and 18% for predicting no change"}}, "caution": "Some of these results are doubtful; see the notes after them.", "atoms_in_the_cell": {"H": 40, "N": 10, "O": 8, "Si": 71}, "density_g_per_cm3": 1.809, "youngs_modulus_gpa": 49.23, "mean_coordination": 3.73, "mean_bond_length_angstrom": 2.177, "formation_energy_ev_per_atom": -0.216, "pressure_gpa": -0.284, "bulk_modulus_gpa": 28.64, "shear_modulus_gpa": 20.284, "failures": [], "structure_from_the_learned_potential": {"cubic_cell_side_angstrom": 12.833, "positions_angstrom": {"H": [[4.868, 5.82, 6.179], [11.381, 0.252, 7.277], [11.402, 5.626, 5.291], [1.233, 7.915, 1.672], [8.646, 7.163, 11.129], [1.474, 7.841, 12.139], [11.652, 10.866, 8.466], [6.852, 5.657, 11.989], [8.699, 6.926, 2.376], [2.906, 8.014, 6.236], [4.03, 1.471, 1.156], [4.798, 6.955, 4.043], [11.493, 2.798, 1.66], [11.24, 8.031, 1.563], [12.104, 12.058, 5.927], [8.585, 10.9, 11.379], [1.124, 1.735, 1.366], [0.799, 3.437, 3.801], [9.185, 6.427, 5.852], [10.538, 1.046, 3.053], [2.027, 5.677, 10.767], [4.086, 9.242, 5.078], [3.159, 3.305, 0.535], [12.196, 7.059, 10.46], [3.913, 4.881, 11.73], [10.217, 6.86, 3.711], [2.308, 9.028, 3.519], [1.38, 10.393, 2.202], [10.244, 5.534, 12.043], [12.093, 8.255, 7.311], [1.308, 5.158, 1.014], [11.184, 5.106, 1.934], [7.957, 5.517, 7.857], [10.267, 9.35, 5.994], [6.978, 2.458, 7.938], [9.009, 9.809, 8.736], [7.458, 5.078, 1.469], [3.921, 3.113, 2.667], [6.911, 6.725, 0.802], [11.795, 2.485, 5.496]], "N": [[6.442, 7.505, 1.271], [6.506, 3.26, 12.679], [3.733, 7.862, 0.63], [2.136, 5.659, 0.721], [12.507, 8.387, 8.226], [4.88, 5.23, 1.293], [6.977, 4.149, 9.91], [9.673, 10.036, 0.771], [6.517, 8.812, 8.322], [4.439, 7.462, 3.241]], "O": [[0.119, 4.023, 7.244], [6.423, 3.122, 2.529], [11.587, 6.018, 8.189], [11.566, 3.831, 9.497], [10.359, 3.952, 7.052], [6.468, 8.903, 5.61], [11.091, 10.132, 11.335], [0.911, 1.513, 7.5]], "Si": [[3.781, 9.044, 3.659], [9.688, 4.163, 12.263], [6.68, 5.301, 8.595], [0.257, 11.348, 5.065], [7.355, 0.37, 4.383], [11.921, 0.898, 10.987], [3.387, 9.087, 7.152], [0.043, 10.024, 8.593], [6.527, 2.533, 9.37], [10.033, 5.859, 4.779], [9.872, 10.898, 12.107], [5.789, 9.585, 6.959], [11.244, 9.52, 1.412], [4.787, 6.935, 1.662], [7.451, 8.043, 10.969], [12.649, 6.919, 9.056], [5.027, 4.601, 7.044], [5.32, 0.476, 6.014], [0.829, 0.484, 2.128], [1.178, 12.796, 10.281], [3.87, 0.029, 4.195], [2.071, 6.033, 9.327], [11.588, 4.422, 7.996], [6.953, 11.288, 3.059], [6.806, 1.467, 12.74], [6.289, 4.174, 1.305], [12.435, 10.579, 12.456], [4.643, 11.093, 2.853], [4.383, 11.754, 9.787], [7.37, 4.315, 11.583], [3.836, 2.431, 3.974], [3.065, 4.077, 8.258], [1.641, 2.612, 4.722], [3.79, 11.382, 0.768], [9.821, 1.018, 9.674], [11.092, 12.662, 0.023], [8.706, 12.156, 6.023], [5.528, 2.829, 5.568], [1.68, 0.124, 7.977], [6.699, 11.783, 7.185], [3.353, 0.753, 10.94], [10.382, 2.702, 5.93], [4.586, 0.618, 0.07], [1.475, 11.369, 1.064], [7.723, 8.021, 2.535], [2.057, 7.367, 0.575], [4.174, 2.304, 9.381], [9.358, 3.723, 3.982], [3.566, 7.868, 9.174], [6.567, 8.941, 0.041], [3.326, 9.737, 10.537], [3.51, 4.705, 0.305], [10.429, 3.828, 1.764], [10.841, 2.891, 10.627], [7.644, 0.859, 10.567], [1.084, 10.463, 10.63], [4.284, 9.341, 12.623], [11.384, 0.045, 2.339], [7.448, 9.384, 4.373], [1.534, 10.752, 6.979], [1.365, 3.012, 6.984], [10.005, 0.794, 7.295], [3.946, 0.43, 8.006], [6.701, 11.807, 9.548], [11.394, 10.75, 3.441], [5.915, 7.448, 9.272], [9.613, 10.233, 4.974], [8.106, 10.001, 1.433], [1.568, 0.308, 4.298], [7.657, 9.674, 9.354], [7.225, 2.731, 3.93]]}}, "structure_relaxed_by_dft": {"cubic_cell_side_angstrom": 12.833, "positions_angstrom": {"H": [[4.876, 5.841, 6.186], [11.415, 0.202, 7.33], [11.422, 5.574, 5.28], [1.189, 7.887, 1.598], [8.618, 7.23, 11.145], [1.559, 7.86, 12.054], [11.652, 10.885, 8.483], [6.929, 5.709, 11.998], [8.517, 6.776, 2.623], [2.844, 8.016, 6.241], [4.031, 1.485, 1.117], [4.806, 7.009, 4.064], [11.265, 2.439, 1.471], [11.197, 7.981, 1.587], [12.035, 12.064, 5.908], [8.577, 10.913, 11.404], [1.028, 1.817, 1.372], [0.837, 3.497, 3.864], [9.169, 6.444, 5.61], [10.469, 0.94, 3.105], [1.968, 5.605, 10.764], [3.941, 9.291, 5.051], [3.278, 3.326, 0.383], [12.257, 7.133, 10.463], [4.021, 5.066, 11.687], [10.348, 6.68, 3.509], [2.274, 9.01, 3.388], [1.41, 10.563, 2.322], [10.235, 5.57, 12.063], [12.237, 8.217, 7.216], [1.421, 5.161, 1.103], [11.443, 4.757, 1.877], [7.974, 5.547, 7.897], [10.22, 9.321, 6.016], [7.021, 2.413, 7.97], [8.996, 9.856, 8.748], [7.475, 5.143, 1.512], [3.935, 3.15, 2.666], [6.901, 6.758, 0.813], [11.851, 2.423, 5.475]], "N": [[6.451, 7.545, 1.297], [6.513, 3.291, 12.723], [3.738, 7.903, 0.64], [2.186, 5.666, 0.673], [12.518, 8.376, 8.18], [4.902, 5.271, 1.3], [6.938, 4.163, 9.935], [9.676, 10.007, 0.794], [6.473, 8.863, 8.327], [4.443, 7.502, 3.253]], "O": [[0.147, 4.067, 7.214], [6.424, 3.204, 2.592], [11.555, 6.002, 8.225], [11.649, 3.779, 9.479], [10.397, 3.9, 7.053], [6.384, 8.944, 5.613], [11.066, 10.063, 11.325], [0.866, 1.539, 7.513]], "Si": [[3.734, 9.074, 3.619], [9.685, 4.188, 12.251], [6.689, 5.335, 8.628], [0.223, 11.385, 5.053], [7.334, 0.344, 4.431], [11.895, 0.871, 11.012], [3.338, 9.095, 7.153], [0.035, 10.02, 8.549], [6.547, 2.525, 9.397], [10.09, 5.776, 4.655], [9.882, 10.861, 12.116], [5.718, 9.626, 6.971], [11.258, 9.465, 1.408], [4.787, 6.971, 1.672], [7.418, 8.098, 10.983], [12.647, 6.923, 9.043], [5.045, 4.63, 7.063], [5.252, 0.516, 6.019], [0.789, 0.527, 2.086], [1.168, 12.801, 10.29], [3.821, 0.057, 4.171], [2.05, 6.0, 9.328], [11.614, 4.413, 7.994], [6.904, 11.293, 3.079], [6.921, 1.481, 0.056], [6.314, 4.228, 1.335], [12.445, 10.532, 12.457], [4.602, 11.126, 2.842], [4.369, 11.722, 9.795], [7.369, 4.332, 11.606], [3.873, 2.438, 3.96], [3.081, 4.078, 8.251], [1.678, 2.617, 4.733], [3.757, 11.442, 0.757], [9.809, 1.034, 9.7], [11.106, 12.596, 0.041], [8.713, 12.137, 6.062], [5.54, 2.852, 5.595], [1.624, 0.133, 7.976], [6.664, 11.838, 7.188], [3.369, 0.757, 10.92], [10.443, 2.66, 5.925], [4.654, 0.643, 0.046], [1.426, 11.384, 1.058], [7.701, 8.005, 2.61], [2.071, 7.373, 0.524], [4.203, 2.307, 9.366], [9.419, 3.608, 3.931], [3.535, 7.853, 9.179], [6.578, 8.999, 0.087], [3.288, 9.717, 10.547], [3.584, 4.757, 0.237], [10.446, 3.657, 1.688], [10.873, 2.902, 10.632], [7.64, 0.873, 10.635], [1.042, 10.455, 10.612], [4.286, 9.394, 12.638], [11.35, 12.827, 2.355], [7.398, 9.399, 4.403], [1.517, 10.767, 6.952], [1.376, 3.024, 6.986], [10.043, 0.772, 7.329], [3.891, 0.403, 8.034], [6.685, 11.869, 9.575], [11.402, 10.695, 3.437], [5.887, 7.48, 9.272], [9.603, 10.21, 4.978], [8.148, 9.993, 1.522], [1.521, 0.329, 4.262], [7.635, 9.725, 9.349], [7.229, 2.731, 3.956]]}}, "notes_on_the_results": {"known_limit": "A later test found that the cells of amorphous Si₅₅H₃₁N₈O₆ at 1.809 g/cm³ (a packing of 80) have partly unmixed. On average, Si is 80% of the atoms in a cell's richer half and 33% in the other, where a random mix would give about 62% and 48%. The means over the cells may therefore depend on their size, and needn't be a uniform film's. "}, "run_times": ["melt and quenches on learned NEPs in LAMMPS, and an anneal on PET-MAD-S 1.6, 6 runs (127 to 129 atoms): 2,988 to 9,094 s each on 4 vCPUs (AMD EPYC, Intel Xeon).", "r²SCAN+rVV10 relaxation in VASP, 6 runs (127 to 129 atoms): 603 to 2,187 s each on 16 vCPUs (AMD EPYC, Intel Xeon).", "r²SCAN response to a field in VASP, 4 runs (127 to 129 atoms): 984 to 2,276 s each on 16 vCPUs (AMD EPYC, Intel Xeon).", "r²SCAN+rVV10 force constants in VASP, 4 runs (127 to 129 atoms): 776 to 1,518 s each on 16 vCPUs (AMD EPYC, Intel Xeon).", "r²SCAN+rVV10 elastic constants in VASP, 6 runs (127 to 129 atoms): 1,340 to 2,786 s each on 16 vCPUs (AMD EPYC).", "HSE06 levels in VASP, 4 runs (127 to 129 atoms): 129 to 153 s each on 16 vCPUs (AMD EPYC, Intel Xeon).", "r²SCAN optical spectrum in VASP, 4 runs (127 to 129 atoms): 608 to 882 s each on 16 vCPUs (Intel Xeon).", "r²SCAN response to a field in VASP (again, by damped steps, as the Born charges had missed their sum rule), 2 runs (127 to 129 atoms): 3,590 to 7,255 s each on 16 vCPUs (AMD EPYC, Intel Xeon)."]}